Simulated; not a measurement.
{"formula": "Mg6Ag10Zn", "space_group": "P-31m", "property": "Bader charges", "method": {"name": "r²SCAN, with Bader's analysis of the density", "program": "our DFT code", "known_error": "In our tests on over 100 crystals, our DFT code's and VASP's mean charges of an element differed by 0.01 e in the median, and by about 0.3 e at most, in perchlorates, where our DFT code's match a calculation with all the electrons."}, "notes": ["Sites are numbered by element in the order of the structure's list, and are given only where an element's atoms differ by 0.05 e or more.", "A Bader charge is not an oxidation state: in a salt it's usually smaller, and in an alloy it also counts how the atoms share the space.", "Our own script averages the atoms' charges, and gives any maximum of the density on a bond between two like atoms of a non-metal or metalloid to those atoms.", "Electrons between the atoms, as in an electride, count as an atom's unless the density has a maximum there."], "values": {"mean_charges_e": {"Mg": 1.55, "Ag": -0.88, "Zn": -0.52}, "charges_of_unlike_sites_e": {"Ag1": -1.27, "Ag2": -0.38, "Ag3": -0.92}, "mean_basin_volumes_Å3": {"Mg": 6.2, "Ag": 24.8, "Zn": 22.5}}, "structure": {"cell": {"a": 7.946, "c": 5.618}, "sites": [["Mg", "6k", 0.3513, 0, 0.1802], ["Ag", "2c", "1/3", "2/3", 0], ["Ag", "2d", "1/3", "2/3", 0.5], ["Ag", "6k", 0.2979, 0, 0.6697], ["Zn", "1a", 0, 0, 0]], "relaxed_in": "r²SCAN", "starting_structure": "a calculated one from the Alexandria database"}, "ground_state": {"method": "r²SCAN", "program": "our DFT code", "energy_above_hull_meV_per_atom": 88, "magnetic_order": "none"}, "run_times": {"this_property": ["Our DFT code, r²SCAN single point with Bader charges (17 atoms, 324 k-points): 44 s on 16 vCPUs (Intel Xeon)."]}}